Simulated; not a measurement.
{"material": "amorphous Si₈₁Al₁₉ oxide", "family": "silicate glasses and oxynitrides", "design": {"base": "Si", "second": "Al", "second_percent": 19, "third": null, "third_percent": 0, "fourth": null, "fourth_percent": 0, "nitrogen": 0}, "nominal_atomic_percent": {"Al": 6.54, "O": 65.58, "Si": 27.88}, "method": "One cell of this glass, which learned potentials quenched from the melt and DFT then relaxed. One cell's values scatter about the glass's. Springs kept the hot anions from pairing. So fast a quench leaves more disorder than a real glass has, and the composition may really crystallise or unmix. VASP then calculated the cells in r²SCAN+rVV10 at one k-point, without spin. A cell counts as relaxed if no force is over 0.15 eV/Å. A learned potential proposes how the ions follow a strain or a field, and directions in which it slides are pinned. That can leave one cell's modulus a fifth too high. The moduli are Voigt's averages, an upper bound. Neighbours are counted within 1.32 times the cation's usual distance to its three nearest anions, and their means are over the cations. The mean bond length averages each kind of bond's median. The formation energy is from the elements' crystals and molecules, whose runs had their own cutoff and k-meshes, with no correction. The electrons' responses are plain r²SCAN's. The spectrum is of independent electrons on a finer mesh, with the empty bands raised by HSE06's shift. Tauc's line is fitted where α is 30,000 to 200,000 per cm, and no gap is given where it ends well below the cells' lowest transitions. The index is at 633 nm, from ε∞ in a finite field, with that spectrum's dispersion.", "check_against_measurements": {"summary": "Against measurements on dense films and bulk glasses of oxides and oxynitrides, this method's mean error, and its root-mean-square error in a change, were: density 1% low and 5% (45 cases); Young's modulus 18% low and 21% (29 cases); index 1% high and 3% (34 cases); dielectric constant κ 3% low and 37% (76 cases); Tauc gap 13% low and 23% (31 cases, and 1 with no value). Over amorphous materials of all sorts, they were 1% high and 2% for 50 bond lengths, and 1% high and 13% for 53 coordination numbers. No formation energy or thermal conductivity was compared.", "properties": {"density": {"bar": "met", "least_change_taken_as_resolved": "12%"}, "Young's modulus": {"bar": "missed, with an error in a change of 21% (23% among films), against a bar of 11% and 64% for predicting no change", "least_change_taken_as_resolved": "26%"}, "refractive index": {"bar": "missed, with an error in a change of 4.1% among films, against a bar of 3.5% and 19% for predicting no change", "least_change_taken_as_resolved": "7%"}, "dielectric constant κ": {"bar": "missed, with an error in a change of 37% (45% among films), against a bar of 15% and 90% for predicting no change", "least_change_taken_as_resolved": "57%"}, "Tauc gap": {"bar": "missed, with an error in a change of 23%, against a bar of 9% and 39% for predicting no change", "least_change_taken_as_resolved": "26%"}, "mean bond length": {"bar": "missed, with an error in a change of 2.7% among films, against a bar of 2% and 22% for predicting no change", "least_change_taken_as_resolved": "4%"}, "mean coordination number": {"bar": "missed, with an error in a change of 13% (15% among films), against a bar of 10% and 69% for predicting no change", "least_change_taken_as_resolved": "17%"}}}, "atoms_in_the_cell": {"Al": 6, "O": 65, "Si": 28}, "density_g_per_cm3": 2.262, "youngs_modulus_gpa": 73.732, "mean_coordination": 4.0, "mean_bond_length_angstrom": 1.641, "formation_energy_ev_per_atom": -2.967, "static_dielectric_constant": 4.111, "refractive_index": 1.479, "tauc_gap_ev": 7.151, "bulk_modulus_gpa": 49.645, "shear_modulus_gpa": 29.435, "electronic_dielectric_constant": 2.163, "hse06_gap_between_levels_at_gamma_ev": 6.24, "failures": [], "structure_from_the_learned_potential": {"cubic_cell_side_angstrom": 11.371, "positions_angstrom": {"Al": [[6.128, 3.301, 0.857], [9.266, 11.122, 0.853], [10.499, 11.254, 7.112], [8.826, 8.659, 0.025], [0.868, 0.885, 0.683], [6.116, 6.372, 6.531]], "O": [[3.492, 9.284, 1.438], [3.733, 2.602, 3.446], [1.907, 10.653, 9.274], [3.286, 6.666, 0.91], [8.389, 0.684, 1.945], [9.396, 3.021, 2.738], [4.069, 1.677, 9.338], [2.008, 1.554, 7.889], [10.632, 0.725, 3.188], [1.261, 8.496, 5.343], [8.647, 0.802, 9.418], [5.917, 2.101, 11.047], [3.931, 5.287, 3.075], [6.973, 1.517, 6.641], [4.384, 1.788, 6.734], [1.085, 8.071, 1.224], [4.17, 9.439, 8.523], [6.668, 6.154, 4.902], [5.982, 8.047, 7.035], [1.512, 4.158, 3.215], [7.12, 5.535, 7.696], [11.179, 10.702, 5.653], [6.181, 0.1, 9.368], [10.429, 0.84, 0.006], [2.644, 8.433, 10.462], [9.995, 4.79, 0.765], [0.893, 2.083, 4.738], [4.656, 5.447, 6.413], [1.794, 8.428, 7.972], [1.373, 1.655, 2.128], [9.56, 1.285, 6.826], [11.154, 0.845, 8.809], [7.868, 9.631, 8.668], [6.056, 9.605, 1.807], [8.371, 1.232, 4.475], [2.199, 6.29, 6.625], [9.862, 3.039, 10.039], [9.252, 6.024, 4.879], [8.946, 7.39, 7.818], [5.522, 7.059, 2.161], [8.75, 5.42, 9.778], [3.66, 8.607, 6.117], [9.962, 9.472, 1.172], [8.111, 10.363, 11.1], [9.756, 8.302, 10.045], [5.53, 1.022, 4.555], [4.589, 11.121, 11.285], [4.453, 0.283, 2.382], [2.592, 4.119, 5.28], [0.872, 10.598, 1.104], [11.191, 4.413, 5.391], [7.57, 7.748, 0.672], [10.294, 9.771, 7.923], [8.653, 3.486, 5.64], [7.753, 7.868, 3.258], [5.179, 4.746, 0.822], [1.618, 11.01, 3.964], [6.081, 2.495, 2.391], [7.909, 3.782, 0.533], [11.29, 9.216, 3.32], [3.117, 3.871, 7.83], [8.074, 5.338, 2.709], [1.522, 1.523, 10.599], [5.39, 10.66, 6.54], [9.736, 5.028, 7.395]], "Si": [[0.662, 9.83, 4.636], [9.163, 4.288, 10.806], [8.39, 1.903, 5.947], [6.721, 8.106, 1.991], [1.433, 0.797, 9.186], [8.582, 5.857, 8.189], [2.661, 9.231, 9.074], [5.15, 0.936, 10.305], [2.632, 8.129, 0.671], [5.007, 1.593, 3.158], [3.109, 4.051, 3.58], [0.18, 9.316, 1.735], [3.193, 5.004, 6.652], [9.275, 8.756, 8.577], [7.915, 6.394, 3.986], [4.882, 9.186, 7.051], [7.644, 10.907, 9.592], [4.513, 5.92, 1.67], [10.027, 1.444, 9.877], [9.65, 4.75, 5.815], [0.998, 3.674, 4.683], [3.469, 2.274, 7.952], [9.167, 1.432, 3.117], [0.858, 1.003, 3.501], [4.672, 10.403, 1.389], [5.574, 0.847, 6.145], [2.238, 7.932, 6.497], [8.887, 4.27, 1.874]]}}, "structure_relaxed_by_dft": {"cubic_cell_side_angstrom": 11.343, "positions_angstrom": {"Al": [[6.122, 3.289, 0.86], [9.236, 11.095, 0.848], [10.487, 11.255, 7.099], [8.8, 8.635, 0.013], [0.862, 0.894, 0.676], [6.101, 6.341, 6.511]], "O": [[3.466, 9.262, 1.456], [3.733, 2.594, 3.439], [1.906, 10.626, 9.273], [3.276, 6.641, 0.925], [8.355, 0.687, 1.934], [9.389, 3.013, 2.74], [4.035, 1.667, 9.32], [1.993, 1.527, 7.847], [10.615, 0.713, 3.156], [1.246, 8.474, 5.327], [8.613, 0.81, 9.388], [5.892, 2.081, 11.033], [3.932, 5.282, 3.092], [6.961, 1.51, 6.641], [4.374, 1.784, 6.718], [1.069, 8.043, 1.228], [4.161, 9.407, 8.507], [6.647, 6.124, 4.883], [5.971, 8.011, 7.017], [1.507, 4.149, 3.199], [7.108, 5.505, 7.67], [11.171, 10.707, 5.642], [6.151, 0.099, 9.333], [10.394, 0.842, 0.004], [2.643, 8.4, 10.447], [9.989, 4.776, 0.767], [0.893, 2.067, 4.724], [4.639, 5.425, 6.409], [1.784, 8.408, 7.957], [1.39, 1.655, 2.116], [9.552, 1.318, 6.826], [11.121, 0.828, 8.783], [7.846, 9.609, 8.626], [6.038, 9.586, 1.794], [8.372, 1.223, 4.477], [2.179, 6.269, 6.605], [9.845, 3.041, 10.003], [9.235, 6.028, 4.879], [8.93, 7.371, 7.779], [5.517, 7.041, 2.174], [8.729, 5.424, 9.764], [3.648, 8.577, 6.104], [9.927, 9.448, 1.161], [8.086, 10.335, 11.062], [9.735, 8.288, 10.006], [5.527, 1.01, 4.548], [4.554, 11.076, 11.247], [4.446, 0.296, 2.367], [2.586, 4.103, 5.268], [0.862, 10.579, 1.089], [11.16, 4.395, 5.373], [7.556, 7.718, 0.673], [10.272, 9.763, 7.889], [8.61, 3.496, 5.621], [7.742, 7.866, 3.261], [5.175, 4.731, 0.829], [1.635, 10.972, 3.944], [6.097, 2.5, 2.403], [7.899, 3.766, 0.533], [11.245, 9.208, 3.311], [3.082, 3.855, 7.815], [8.07, 5.335, 2.701], [1.5, 1.545, 10.563], [5.384, 10.626, 6.529], [9.726, 5.01, 7.387]], "Si": [[0.658, 9.813, 4.624], [9.152, 4.286, 10.779], [8.371, 1.912, 5.941], [6.709, 8.093, 1.99], [1.426, 0.793, 9.162], [8.566, 5.843, 8.171], [2.652, 9.204, 9.065], [5.122, 0.925, 10.281], [2.619, 8.101, 0.685], [5.013, 1.593, 3.153], [3.105, 4.039, 3.569], [0.169, 9.297, 1.725], [3.174, 4.986, 6.641], [9.258, 8.741, 8.535], [7.899, 6.387, 3.978], [4.874, 9.156, 7.037], [7.616, 10.881, 9.557], [4.509, 5.905, 1.68], [9.998, 1.444, 9.846], [9.625, 4.745, 5.803], [0.994, 3.657, 4.666], [3.446, 2.261, 7.928], [9.148, 1.423, 3.108], [0.869, 0.993, 3.481], [4.649, 10.376, 1.387], [5.565, 0.841, 6.136], [2.22, 7.91, 6.48], [8.877, 4.258, 1.874]]}}, "run_times": ["melt and quench on the learned potential PET-MAD-S 1.6, 2 runs (96 to 99 atoms): 3,146 to 7,463 s each on 4 vCPUs (AMD EPYC, Intel Xeon).", "r²SCAN+rVV10 relaxation in VASP, 6 runs (96 to 104 atoms): 223 to 570 s each on 16 vCPUs (AMD EPYC, Intel Xeon).", "r²SCAN response to a field in VASP, 4 runs (96 to 104 atoms): 794 to 1,587 s each on 16 vCPUs (AMD EPYC, Intel Xeon).", "r²SCAN+rVV10 force constants in VASP, 4 runs (96 to 104 atoms): 397 to 493 s each on 16 vCPUs (AMD EPYC, Intel Xeon).", "r²SCAN+rVV10 elastic constants in VASP, 6 runs (96 to 104 atoms): 778 to 1,236 s each on 16 vCPUs (AMD EPYC, Intel Xeon).", "HSE06 levels in VASP, 4 runs (96 to 104 atoms): 113 to 127 s each on 16 vCPUs (AMD EPYC, Intel Xeon).", "r²SCAN optical spectrum in VASP, 4 runs (96 to 104 atoms): 377 to 621 s each on 16 vCPUs (AMD EPYC, Intel Xeon).", "r²SCAN response to a field in VASP (again, by damped steps, as the Born charges had missed their sum rule), 3 runs (96 to 104 atoms): 963 to 1,888 s each on 16 vCPUs (AMD EPYC, Intel Xeon).", "melt and quench on the learned potential PET-MAD-S 1.6 (with VASP's single points, to correct its pressure), 4 runs (96 to 104 atoms): 5,120 to 9,640 s each on 4 vCPUs (AMD EPYC)."]}